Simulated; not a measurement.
{"formula": "Sc2CrC3", "space_group": "Pbam", "property": "electric field gradients and quadrupole couplings", "method": {"name": "r²SCAN", "program": "dft", "known_error": "In our tests on 74 crystals, none a known magnet or with a U, 83 quadrupole couplings lay typically 10% from the measured ones, but small ones can be far off, and in four salts with nearly degenerate d orbitals Fe's Mössbauer splittings were mostly 1.6 to 3 times too large."}, "notes": ["The gradients are for atoms at rest. Vzz is the tensor's principal value of largest size. A coupling is the size of eQVzz/h, for the isotope's tabulated quadrupole moment Q (Stone, IAEA, INDC(NDS)-0833, 2021). A site's number counts its element's sites in the structure's order.", "The gradients are those of the magnetic state, whose order, uneven filling of the orbitals or slight distortion can give a site a gradient or an asymmetry that the structure's symmetry forbids. Where it makes a site's atoms differ, the largest is given. An NQR line leaves out the hyperfine field of that order, which would split it.", "The remaining notes are on the crystal's structure and ground state.", "r²SCAN can give a metal moments that are too large, or that the real one lacks, and can choose the wrong order."], "caution": "Some of these results are doubtful; see the notes after them.", "structure": {"cell": {"a": 5.771, "b": 14.095, "c": 3.284}, "sites": [["Sc", "2a", 0, 0, 0], ["Sc", "2d", 0, 0.5, 0.5], ["Sc", "4g", 0.1242, 0.3129, 0], ["Cr", "4h", 0.2013, 0.1539, 0.5], ["C", "4g", 0.1819, 0.5919, 0], ["C", "4h", 0.1053, 0.7784, 0.5], ["C", "4h", 0.1376, 0.8825, 0.5]], "relaxed_in": "r²SCAN", "starting_structure": "a measured one from the Crystallography Open Database"}, "values": {"sites": {"Sc1": {"Vzz_1e21_V_per_m2": -5.42, "asymmetry": 0.32, "Vzz_axis": "towards a neighbouring C", "isotope": "45Sc", "quadrupole_coupling_size_MHz": 28.8, "highest_NQR_line_MHz": 6.11}, "Sc2": {"Vzz_1e21_V_per_m2": 6.33, "asymmetry": 0.13, "Vzz_axis": "at 88° to its shortest bond (to C)", "isotope": "45Sc", "quadrupole_coupling_size_MHz": 33.7, "highest_NQR_line_MHz": 7.2}, "Sc3": {"Vzz_1e21_V_per_m2": -2.3, "asymmetry": 0.31, "Vzz_axis": "towards a neighbouring C", "isotope": "45Sc", "quadrupole_coupling_size_MHz": 12.2, "highest_NQR_line_MHz": 2.59}, "Cr": {"Vzz_1e21_V_per_m2": -4.33, "asymmetry": 0.9, "isotope": "53Cr", "quadrupole_coupling_size_MHz": 15.7, "highest_NQR_line_MHz": 8.84}, "C1": {"Vzz_1e21_V_per_m2": 0.47, "asymmetry": 0.8}, "C2": {"Vzz_1e21_V_per_m2": 1.16, "asymmetry": 0.6}, "C3": {"Vzz_1e21_V_per_m2": 0.75, "asymmetry": 0.83}}}, "ground_state": {"method": "r²SCAN", "program": "dft", "energy_above_hull_meV_per_atom": 0, "magnetic_order": "ferromagnetic"}, "notes_on_the_results": {"notes": ["At Cr, C1, C2 and C3, a coarser mesh of k-points may change the gradient by up to a quarter, or by 0.04 × 10²¹ V/m² where it is small.", "Where the asymmetry is near 1, Vzz's sign and axis say little."]}, "run_times": {"this_property": ["r²SCAN single point with electric field gradients, 2 runs (24 atoms, spin-polarised): 48 s (336 k-points) and 95 s (672 k-points) on 16 vCPUs (AMD EPYC)."]}}